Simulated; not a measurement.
{"reaction": "[Hg(C₂H₇NO)(H₂O)₃]²⁺ + C₂H₇NO ⇌ [Hg(C₂H₇NO)₂]²⁺ + 3 H₂O", "what": "Binding of C₂H₇NO, to give Hg(II) with 2 × ethanolamine, at a net charge of +2", "ligand": {"name": "ethanolamine", "as_a_neutral_molecule": "C₂H₇NO", "SMILES_without_its_movable_protons,_and_with_its_donors_numbered": "[NH2:1]CC[O-:2]"}, "about": "An equilibrium in water at 25 °C and infinite dilution, of the sort that decides what wet etches, cleans and polishes dissolve and keep in solution. A complex here has one central atom, and is given in its lowest form found, with whatever number of bound waters that has. Ions and ligands are crossed to fill series, so many of these species would really precipitate, polymerise or react further, or form too slowly to be seen, and none of that is considered.", "series": ["Binding of C₂H₇NO, to give M(II) with 2 × ethanolamine, at a net charge of +2", "Binding of L, with a charge of 0, to give Hg(II) with 2 × L, at a net charge of +2", "Binding of C₂H₇NO, to give Hg(II) with n × ethanolamine, at a net charge of +2"], "method": {"solvent": "There are two models of the water, both inside a continuum. The fuller one gives each solute 12 explicit outer waters, beyond any that are bound to its centre. The other has no outer waters. The continuum has no hydrogen bonds, and hydrates small or highly charged ions too weakly, so without outer waters a reaction that neutralises charge is often too favourable by many powers of ten.", "structures": "The learned potential OrbMol-v2, with a cheap continuum and corrections from DFT, searched the number of bound waters, the donors, the protons' places, the shape and the conformation. The lowest forms were then relaxed in B3LYP-D4 by PySCF, in C-PCM water with SMD's radii, with def2-SVP on H to F, def2-TZVP on heavier atoms (less the main groups' f functions), and diffuse functions on N, chalcogens and halogens. They were ranked by their free energy in ωB97M-V, the main method, less 8 kJ/mol for each bound water, which is our estimate of its gain from outer waters. The lowest was given outer waters, as were any close second and any likely form with one or two more bound waters, which may last only among outer ones. The lowest of those was then taken, by that method and the potential's vibrations, or by DFT's own where those were in doubt. It's used in every method. The model with no outer waters uses the form from which that cluster was begun, which needn't be its own lowest. Except under its clusters, a species is described below as it is with no outer waters.", "outer_waters": "The learned potential searched about 250 arrangements of the outer waters on that form, and B3LYP-D4 relaxed the whole of the likeliest cluster in which the solute keeps its protons and ligands. Its vibrations are from one-sided differences of DFT's forces, less the potential's estimate of their anharmonic error. A solute X has the chemical potential of X(H₂O)₁₂, less that of (H₂O)₁₂ at a twelfth of the liquid's concentration. One minimum so stands for the liquid's many arrangements. Bound waters may come off as it relaxes, which leaves more than 12 outer ones, and those further ones are subtracted at water's own chemical potential. The solute's conformation isn't searched again among the waters, so it may keep an inner hydrogen bond that they would really open. A free ligand, or an ion with only water's ligands, usually has the mean of two or three independent searches. Any CCSD(T) value with outer waters is ωB97M-V's, plus what CCSD(T) changes in the reaction without them, in which each proton is for this counted as H₃O⁺ less H₂O. There is none if a species has another form among the waters.", "free_energies": "All methods share the terms for nuclear motion: a rigid rotor with B3LYP-D4's unscaled harmonic vibrations, from differences of its forces, with Grimme's free-rotor entropy for modes under about 100 cm⁻¹. Small imaginary wavenumbers, which waters' nearly free turns often give, count as real. The terms include the spin's multiplicity and the symmetry number, which for a complex and its clusters is that of its donors on the nearest ideal polyhedron, halved if it's chiral and its ligand isn't. A linear complex has the whole molecule's, if that is larger. Other forms, conformers and orbital degeneracy aren't counted. Solutes are at 1 mol/L, and water is the pure liquid.", "energies": "Final energies are single points by PySCF, in the def2-TZVPD basis with density fitting, in SMD's continuum of water at 25 °C, with SMD18's radii for Br and I and at least 2 Å for each metal. Elements past Kr have def2's scalar-relativistic core potentials, and there is no other relativity, no spin–orbit coupling and no counterpoise correction. The second continuum is C-PCM, with 1.2 times the van der Waals radii (1.32 Å for H, and at least 2.4 Å for metals) and no surface tensions. The values in a vacuum are on the same structures. There most ions with two or more negative charges don't bind their last electrons, which only the basis holds in. CCSD(T) is a composite estimate of its basis limit in a vacuum, with ωB97M-V's solvation energy added: Hartree–Fock in quadruple zeta, MP2's correlation extrapolated from triple and quadruple zeta (both by PySCF), and Psi4's DLPNO-CCSD(T) less its local MP2 in triple zeta, with its normal cut-offs, but for a tight one on pairs and looser ones on triples. The bases are jun-cc-pV(n+d)Z for H, B to F and Al to Cl, cc-pwCVnZ for the d block, and aug-cc-pwCVnZ less its highest diffuse shell for the heavier p block, with core potentials from Cu on. The d block's outer cores and the heavier p block's d shells are correlated, and other cores are frozen. On 14 small reactions of ours, the local approximation was 0.014 eV (0.6% of their mean size) from canonical CCSD(T) on average, and at most 0.04 eV (3%), and bound every complex a little too weakly.", "water": "With outer waters, a water molecule's chemical potential is the step from (H₂O)₁₂ to (H₂O)₁₃, by the means of about 16 searches of each. Without them, it's that of one molecule in the continuum, at 55.34 mol/L.", "properties": "Charges, spins and Wiberg's bond orders are of ωB97M-V's orbitals in SMD, in intrinsic atomic orbitals that are built on the free atoms' Hartree–Fock orbitals. The frontier levels are that calculation's too, where the lowest empty one is often a diffuse state, and the dipole is about the centre of mass.", "tests": "Of 464 species that were searched again with twice the starts, 13 came out over 14 kJ/mol lower with outer waters, which is 2.5 powers of ten in a constant, and 13 as much higher. The largest fall was 25 kJ/mol. Of 925 searches of outer waters on ions that had several, 1 ended over 25 kJ/mol above their middle one, or the lower of two. Such a stray is left out, but wouldn't be noticed in a complex with a ligand, which nearly always has only one. In 189 reactions with no outer waters, ωB97M-V/def2-QZVPPD was 2.9 kJ/mol from the main method on average (4.2% of their free energies' mean size). In 189 reactions with no outer waters, ωB97M-V by Psi4 was 0.9 kJ/mol from the main method on average (1.3% of their free energies' mean size).", "runs": "The runs below include those on rival forms, whose warnings needn't apply to the forms that are used."}, "results": [{"model": "with 12 outer waters", "equation": "[Hg(C₂H₇NO)(H₂O)₃]²⁺ + C₂H₇NO ⇌ [Hg(C₂H₇NO)₂]²⁺ + 3 H₂O", "known_error": "Against 553 binding constants that were measured, or follow from measured constants, ωB97M-V's values with 12 outer waters were 2.5 powers of ten off on average (50% of their mean size), with a mean error of +1.8. The other methods' average misses were: PBE0-D3(BJ) 3.3, r²SCAN-D4 2.9, CCSD(T) 2.5 (on 131). Between like-charged cases that differ only in the ion or the ligand, the 2741 changes were off by 67% of their measured mean size, and 92% of the 1754 of a power of ten or more had the right sign. Within one oxidation state, the 2708 changes were off by 67% of their measured mean size, and 92% of the 1736 of a power of ten or more had the right sign. The check of ωB97M-V, whose marks were 2 powers of ten, 50% and 85%, was missed. For the 172 with a ligand that we class, like this one, as binding by two donors, the mean error was +2.3, with a standard deviation of 1.8. For the 78 with this case's charges, the mean error was +2.4, with a standard deviation of 1.8. For the 16 with this ion, the mean error was +0.4, with a standard deviation of 3.3. Too few have this ligand to give an error for those.", "scatter": "Independent searches of one solute's outer waters scatter by about 6 kJ/mol, which here is a standard deviation of about 1.5 in the value.", "log₁₀ K of binding": {"ωB97M-V": 8.8, "PBE0-D3(BJ)": 10.4, "r²SCAN-D4": 8.7, "CCSD(T)": 12.3}, "agreement": "The 4 methods agree in sign, and span 3.6, or 41% of ωB97M-V's value. They share the structures and the model of the water, whose errors aren't in that spread."}, {"model": "with no outer waters", "equation": "[Hg(C₂H₇NO)(H₂O)₃]²⁺ + C₂H₇NO ⇌ [Hg(C₂H₇NO)₂]²⁺ + 3 H₂O", "known_error": "Against 553 binding constants that were measured, or follow from measured constants, ωB97M-V's values with no outer waters were 9.3 powers of ten off on average (185% of their mean size), with a mean error of +9.3. The other methods' average misses were: PBE0-D3(BJ) 10.0, r²SCAN-D4 10.1, LC-ωPBE-D3(BJ) 10.4, CCSD(T) 9.1 (on 188). Between like-charged cases that differ only in the ion or the ligand, the 2741 changes were off by 121% of their measured mean size, and 93% of the 1754 of a power of ten or more had the right sign. Within one oxidation state, the 2708 changes were off by 120% of their measured mean size, and 93% of the 1736 of a power of ten or more had the right sign. The check of ωB97M-V, whose marks were 2 powers of ten, 50% and 85%, was missed. For the 172 with a ligand that we class, like this one, as binding by two donors, the mean error was +9.8, with a standard deviation of 4.6. For the 78 with this case's charges, the mean error was +4.3, with a standard deviation of 3.5. For the 16 with this ion, the mean error was +5.6, with a standard deviation of 5.1. Too few have this ligand to give an error for those.", "log₁₀ K of binding": {"ωB97M-V": 14.6, "PBE0-D3(BJ)": 16.8, "r²SCAN-D4": 15.5, "LC-ωPBE-D3(BJ)": 17.2, "CCSD(T)": 18.1}, "agreement": "The 5 methods agree in sign, and span 3.5, or 24% of ωB97M-V's value. They share the structures and the model of the water, whose errors aren't in that spread.", "in_another_continuum": {"ωB97M-V in C-PCM": 14.7}}], "free_energy's_parts_kJ_per_mol": {"ωB97M-V energy in a vacuum": -55.4, "ωB97M-V SMD solvation": -3.1, "B3LYP-D4 nuclear motion, with spin and symmetry": -24.7, "total with no outer waters": -83.2, "ωB97M-V change to the model with outer waters": 33.2, "total with 12 outer waters": -50.0}, "species": [{"species": "[Hg(C₂H₇NO)(H₂O)₃]²⁺", "spin": "singlet", "coordination_number": 5, "shape": "irregular, and nearest to trigonal bipyramidal", "bonds_to_the_centre": [{"donor": "amine N of C₂H₇NO", "B3LYP-D4_lengths_Å": [2.168], "ωB97M-V_bond_orders": [0.4]}, {"donor": "alcohol OH of C₂H₇NO", "B3LYP-D4_lengths_Å": [2.738], "ωB97M-V_bond_orders": [0.03]}, {"donor": "H₂O", "B3LYP-D4_lengths_Å": [2.309, 2.386, 2.45], "ωB97M-V_bond_orders": [0.16, 0.11, 0.09]}], "ωB97M-V_charges_e": {"Hg": 1.45, "C₂H₇NO": 0.32, "H₂O, on average": 0.07}, "the_ligands'_movable_protons_are_on": {"alcohol O, bound to the centre": 1}, "most_positive_proton": {"on": "O", "ωB97M-V_charge_e": 0.44, "B3LYP-D4_bond_length_Å": 0.973}, "ωB97M-V_levels_eV": {"highest filled": -10.865, "lowest empty": -0.336}, "ωB97M-V_dipole_D": 4.73, "ωB97M-V_SMD_solvation_energy_kJ_per_mol": -889.9, "CCSD_T1_diagnostic": 0.0122, "B3LYP-D4_zero_point_energy_kJ_per_mol": 456.0, "symmetry_number": 1, "searched": {"relaxations by the learned potential": 176, "constitutions ranked by DFT": 25, "forms that DFT began to relax": 9}, "other_forms": [{"form": "[Hg(C₂H₇NO)(H₂O)₄]²⁺", "spin": "singlet", "shape": "square pyramidal", "donors": {"amine N of C₂H₇NO": 1, "H₂O": 4}, "the_ligands'_movable_protons_are_on": {"alcohol O": 1}, "free_energy_above_it_with_no_outer_waters_kJ_per_mol": {"ωB97M-V": 11.9, "PBE0-D3(BJ)": 8.8, "r²SCAN-D4": 6.5, "LC-ωPBE-D3(BJ)": 14.8}}, {"form": "[Hg(C₂H₇NO)(H₂O)₂]²⁺", "spin": "singlet", "shape": "seesaw", "donors": {"amine N of C₂H₇NO": 1, "alcohol OH of C₂H₇NO": 1, "H₂O": 2}, "the_ligands'_movable_protons_are_on": {"alcohol O, bound to the centre": 1}, "free_energy_above_it_with_no_outer_waters_kJ_per_mol": {"ωB97M-V": 0.6, "PBE0-D3(BJ)": -3.2, "r²SCAN-D4": 0.9, "LC-ωPBE-D3(BJ)": -4.5}}], "forms_compared_with_outer_waters": {"about": "Each is from its own search, and as DFT left it. Their free energies are by ωB97M-V and the learned potential's vibrations, and are unsure by about 10 kJ/mol. ", "forms": [{"form": "[Hg(C₂H₇NO)(H₂O)₃]²⁺", "spin": "singlet", "shape": "square pyramidal", "donors": {"amine N of C₂H₇NO": 1, "alcohol OH of C₂H₇NO": 1, "H₂O": 3}, "the_ligands'_movable_protons_are_on": {"alcohol O, bound to the centre": 1}, "free_energy_kJ_per_mol": 0}, {"form": "[Hg(C₂H₇NO)(H₂O)₃]²⁺", "spin": "singlet", "shape": "seesaw", "donors": {"amine N of C₂H₇NO": 1, "H₂O": 3}, "the_ligands'_movable_protons_are_on": {"alcohol O": 1}, "free_energy_kJ_per_mol": 13}, {"form": "[Hg(C₂H₇NO)(H₂O)₄]²⁺", "spin": "singlet", "shape": "square pyramidal", "donors": {"amine N of C₂H₇NO": 1, "H₂O": 4}, "the_ligands'_movable_protons_are_on": {"alcohol O": 1}, "free_energy_kJ_per_mol": 22}]}, "its_clusters_with_outer_waters": [{"hydrogen_bonds_given_to_the_outer_waters": 9, "hydrogen_bonds_taken_from_them": 3, "ωB97M-V_charge_on_them_e": 0.48, "B3LYP-D4_bonds_to_the_centre_Å": {"amine N of C₂H₇NO": [2.138], "alcohol OH of C₂H₇NO": [2.788], "H₂O": [2.165, 2.545, 2.559]}, "ωB97M-V_chemical_potential_less_that_with_no_outer_waters_kJ_per_mol": -27.9}]}, {"species": "C₂H₇NO", "spin": "singlet", "the_ligands'_movable_protons_are_on": {"alcohol O": 1}, "most_positive_proton": {"on": "O", "ωB97M-V_charge_e": 0.397, "B3LYP-D4_bond_length_Å": 0.97}, "ωB97M-V_most_negative_donor's_charge_e": -0.72, "ωB97M-V_levels_eV": {"highest filled": -9.259, "lowest empty": 1.244}, "ωB97M-V_dipole_D": 1.69, "ωB97M-V_SMD_solvation_energy_kJ_per_mol": -39.8, "CCSD_T1_diagnostic": 0.0097, "B3LYP-D4_zero_point_energy_kJ_per_mol": 255.5, "symmetry_number": 1, "searched": {"relaxations by the learned potential": 132, "constitutions ranked by DFT": 2, "forms that DFT began to relax": 4}, "its_clusters_with_outer_waters": [{"hydrogen_bonds_given_to_the_outer_waters": 1, "hydrogen_bonds_taken_from_them": 3, "ωB97M-V_charge_on_them_e": -0.17, "ωB97M-V_chemical_potential_less_that_with_no_outer_waters_kJ_per_mol": 5.1}, {"hydrogen_bonds_given_to_the_outer_waters": 2, "hydrogen_bonds_taken_from_them": 3, "ωB97M-V_charge_on_them_e": -0.16, "ωB97M-V_chemical_potential_less_that_with_no_outer_waters_kJ_per_mol": 7.3}, {"hydrogen_bonds_given_to_the_outer_waters": 1, "hydrogen_bonds_taken_from_them": 2, "ωB97M-V_charge_on_them_e": -0.12, "ωB97M-V_chemical_potential_less_that_with_no_outer_waters_kJ_per_mol": 11.8}]}, {"species": "[Hg(C₂H₇NO)₂]²⁺", "spin": "singlet", "coordination_number": 4, "shape": "irregular, and nearest to seesaw", "opposite_each_other": ["amine N of C₂H₇NO and amine N of C₂H₇NO"], "bonds_to_the_centre": [{"donor": "amine N of C₂H₇NO", "B3LYP-D4_lengths_Å": [2.117, 2.117], "ωB97M-V_bond_orders": [0.4, 0.4]}, {"donor": "alcohol OH of C₂H₇NO", "B3LYP-D4_lengths_Å": [2.65, 2.675], "ωB97M-V_bond_orders": ["under 0.03", "under 0.03"]}], "ωB97M-V_charges_e": {"Hg": 1.34, "C₂H₇NO, on average": 0.33}, "the_ligands'_movable_protons_are_on": {"alcohol O, bound to the centre": 2}, "most_positive_proton": {"on": "O", "ωB97M-V_charge_e": 0.421, "B3LYP-D4_bond_length_Å": 0.969}, "ωB97M-V_levels_eV": {"highest filled": -10.878, "lowest empty": 0.145}, "ωB97M-V_dipole_D": 3.52, "ωB97M-V_SMD_solvation_energy_kJ_per_mol": -840.4, "CCSD_T1_diagnostic": 0.0119, "B3LYP-D4_zero_point_energy_kJ_per_mol": 532.5, "symmetry_number": 1.0, "searched": {"relaxations by the learned potential": 220, "constitutions ranked by DFT": 32, "forms that DFT began to relax": 9}, "other_forms": [{"form": "[Hg(C₂H₇NO)₂(H₂O)]²⁺", "spin": "singlet", "shape": "seesaw", "donors": {"amine N of C₂H₇NO": 2, "alcohol OH of C₂H₇NO": 1, "H₂O": 1}, "the_ligands'_movable_protons_are_on": {"alcohol O, bound to the centre": 1, "alcohol O": 1}, "free_energy_above_it_with_no_outer_waters_kJ_per_mol": {"ωB97M-V": 14.3, "PBE0-D3(BJ)": 12.8, "r²SCAN-D4": 11.1, "LC-ωPBE-D3(BJ)": 17.6}}, {"form": "[Hg(C₂H₇NO)₂(H₂O)₂]²⁺", "spin": "singlet", "shape": "seesaw", "donors": {"amine N of C₂H₇NO": 2, "H₂O": 2}, "the_ligands'_movable_protons_are_on": {"alcohol O": 2}, "free_energy_above_it_with_no_outer_waters_kJ_per_mol": {"ωB97M-V": 28.0, "PBE0-D3(BJ)": 25.9, "r²SCAN-D4": 23.3, "LC-ωPBE-D3(BJ)": 33.6}}], "B3LYP-D4_harmonic_wavenumbers_cm⁻¹": "27 46 62 104 124 140 146 233 237 288 321 330 441 457 496 514 523 716 742 868 874 887 892 1017 1019 1034 1037 1072 1079 1129 1135 1172 1188 1240 1275 1290 1320 1330 1362 1384 1391 1418 1437 1445 1450 1454 1469 1566 1568 3043 3065 3077 3083 3102 3127 3145 3149 3450 3452 3514 3514 3761 3791", "B3LYP-D4_atoms_Å": "Hg 0.000 0.000 0.000; N -1.980 0.508 0.549; C -2.205 1.971 0.711; C -1.177 2.588 1.647; O 0.160 2.397 1.176; H -2.205 0.011 1.420; H -2.608 0.129 -0.168; H -3.216 2.128 1.115; H -2.147 2.429 -0.286; H -1.227 2.110 2.637; H -1.399 3.660 1.766; N 1.934 -0.687 -0.517; C 2.708 0.267 -1.362; C 1.918 0.695 -2.582; O 0.740 1.378 -2.140; H 2.441 -0.880 0.354; H 1.831 -1.589 -0.997; H 2.956 1.137 -0.738; H 3.641 -0.222 -1.678; H 1.642 -0.183 -3.190; H 2.546 1.363 -3.193; H 0.084 1.398 -2.853; H 0.330 3.002 0.435", "forms_compared_with_outer_waters": {"about": "Each is from its own search, and as DFT left it. Their free energies are by ωB97M-V and B3LYP-D4's vibrations, since the learned potential's were in doubt here.", "forms": [{"form": "[Hg(C₂H₇NO)₂]²⁺", "spin": "singlet", "shape": "seesaw", "donors": {"amine N of C₂H₇NO": 2, "alcohol OH of C₂H₇NO": 2}, "the_ligands'_movable_protons_are_on": {"alcohol O, bound to the centre": 2}, "free_energy_kJ_per_mol": 0}, {"form": "[Hg(C₂H₇NO)₂(H₂O)₂]²⁺", "spin": "singlet", "shape": "seesaw", "donors": {"amine N of C₂H₇NO": 2, "H₂O": 2}, "the_ligands'_movable_protons_are_on": {"alcohol O": 2}, "free_energy_kJ_per_mol": 10}]}, "its_clusters_with_outer_waters": [{"hydrogen_bonds_given_to_the_outer_waters": 6, "hydrogen_bonds_taken_from_them": 2, "ωB97M-V_charge_on_them_e": 0.19, "B3LYP-D4_bonds_to_the_centre_Å": {"amine N of C₂H₇NO": [2.106, 2.109], "alcohol OH of C₂H₇NO": [2.699, 2.705]}, "ωB97M-V_chemical_potential_less_that_with_no_outer_waters_kJ_per_mol": -13.8}], "the_first_cluster's_B3LYP-D4_atoms_Å": "Hg 0.000 0.000 0.000; N -1.719 0.607 1.059; C -1.907 2.072 1.171; C -0.658 2.774 1.686; O 0.479 2.517 0.866; H -1.659 0.146 1.977; H -2.514 0.174 0.553; H -2.745 2.273 1.855; H -2.174 2.451 0.174; H -0.407 2.413 2.695; H -0.859 3.855 1.746; N 1.693 -0.772 -0.986; C 2.075 -0.051 -2.222; C 0.907 0.089 -3.181; O -0.139 0.839 -2.562; H 2.457 -0.746 -0.285; H 1.479 -1.765 -1.162; H 2.453 0.940 -1.932; H 2.889 -0.601 -2.718; H 0.527 -0.904 -3.468; H 1.258 0.601 -4.092; H -1.021 0.486 -2.853; H 0.387 2.949 -0.027; O 2.804 1.913 2.128; H 3.477 2.573 1.905; H 1.991 2.195 1.638; O -1.568 -2.910 -3.406; H -0.983 -3.099 -4.156; H -2.272 -3.574 -3.472; O -1.083 -1.741 2.761; H -1.318 -2.198 3.582; H -0.133 -1.973 2.588; O -3.510 -0.767 -0.694; H -3.253 -0.580 -1.625; H -4.364 -1.262 -0.725; O 1.424 -2.499 2.026; H 2.120 -1.827 1.850; H 1.213 -2.882 1.146; O -1.971 -2.804 0.347; H -2.464 -2.066 -0.088; H -1.741 -2.460 1.244; O 0.558 -3.415 -0.496; H -0.396 -3.241 -0.294; H 0.612 -4.353 -0.729; O -2.448 -0.356 -3.207; H -2.959 -0.071 -3.980; H -2.166 -1.289 -3.389; O -5.721 -2.407 -0.683; H -5.258 -3.184 -0.282; H -6.414 -2.169 -0.048; O 3.363 -0.616 1.340; H 4.303 -0.808 1.470; H 3.226 0.319 1.646; O -4.170 -4.459 0.311; H -3.334 -3.937 0.409; H -4.395 -4.750 1.207; O 0.306 3.384 -1.663; H 0.098 2.510 -2.075; H -0.448 3.955 -1.875"}], "run_times": ["a search by a learned potential (OrbMol-v2, with a cheap continuum), with single points and forces by B3LYP-D4 in C-PCM water in PySCF (27 atoms): 703 s on 8 vCPUs (AMD EPYC).", "relaxation of the likeliest forms by B3LYP-D4 in C-PCM water, in PySCF, 2 runs (18 to 27 atoms): 234 to 705 s each on 8 vCPUs (AMD EPYC).", "a search by a learned potential (OrbMol-v2, with a cheap continuum), with single points by B3LYP-D4 in C-PCM water in PySCF, 2 runs (3 to 11 atoms): 18 to 53 s each on 8 vCPUs (AMD EPYC).", "relaxation of the likeliest forms by B3LYP-D4 in C-PCM water, in PySCF, 2 runs (3 to 11 atoms): 17 to 141 s each on 4 vCPUs (AMD EPYC, Intel Xeon).", "vibrations by B3LYP-D4 in C-PCM water, in PySCF, 2 runs (3 to 11 atoms): 5 to 93 s each on 4 vCPUs (AMD EPYC).", "def2-TZVPD single points in PySCF, in four functionals in SMD water, and in ωB97M-V also in C-PCM and a vacuum, 12 runs (3 to 29 atoms): 11 to 1,081 s each on 4 vCPUs (AMD EPYC, Intel Xeon).", "vibrations by B3LYP-D4 in C-PCM water, in PySCF, 6 runs (18 to 29 atoms): 250 to 1,716 s each on 16 vCPUs (AMD EPYC, Intel Xeon).", "a search for forms with more bound waters by a learned potential (OrbMol-v2, with a cheap continuum), with single points by B3LYP-D4 in C-PCM water in PySCF, 2 runs (27 to 35 atoms): 106 to 156 s each on 8 vCPUs (AMD EPYC).", "a search of outer waters by a learned potential (OrbMol-v2, with a cheap continuum), 9 runs (47 to 71 atoms): 714 to 1,774 s each on 32 vCPUs (AMD EPYC, Intel Xeon).", "relaxation with outer waters by B3LYP-D4 in C-PCM water, in PySCF, 8 runs (47 to 65 atoms): 538 to 2,165 s each on 16 vCPUs (AMD EPYC, Intel Xeon).", "def2-TZVPD single points in PySCF, in three functionals in SMD water, 4 runs (47 to 57 atoms): 525 to 1,033 s each on 16 vCPUs (AMD EPYC, Intel Xeon).", "def2-TZVPD single points in PySCF, in three functionals in SMD water, 5 runs (59 to 71 atoms): 674 to 1,234 s each on 32 vCPUs (AMD EPYC, Intel Xeon).", "vibrations with outer waters by B3LYP-D4 in C-PCM water, in PySCF, 15 runs (47 to 71 atoms): 1,372 to 6,516 s each on 32 vCPUs (AMD EPYC, Intel Xeon).", "a search by a learned potential (OrbMol-v2, with a cheap continuum), with single points and forces by B3LYP-D4 in C-PCM water in PySCF (35 atoms): 1,046 s on 16 vCPUs (AMD EPYC).", "relaxation of the likeliest forms by B3LYP-D4 in C-PCM water, in PySCF (35 atoms): 1,250 s on 16 vCPUs (AMD EPYC).", "relaxation with outer waters by B3LYP-D4 in C-PCM water, in PySCF (71 atoms): 1,770 s on 32 vCPUs (AMD EPYC)."]}